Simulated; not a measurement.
{"formula": "ZnRh2O4", "space_group": "Fd-3m", "property": "band gap under pressure", "method": {"name": "r²SCAN, from cells of slightly less and more volume with the shape and atoms relaxed, at 0 K", "program": "dft", "known_error": "In our tests of r²SCAN on nine mostly stiff crystals without moments, the gap's dE/d ln V was on average 1.0 eV from the measured one and its dE/dP 7 meV per GPa, though a soft crystal's error per GPa can be many times that."}, "notes": ["The remaining notes are on the crystal's structure and ground state.", "The gap of an oxide of Zn, Cd, In or tetravalent Sn in r²SCAN is often half the real one."], "structure": {"origin_choice": 2, "cell": {"a": 8.52}, "sites": [["Zn", "8a", 0.125, 0.125, 0.125], ["Rh", "16d", 0.5, 0.5, 0.5], ["O", "32e", 0.2599, 0.2599, 0.2599]], "relaxed_in": "r²SCAN", "starting_structure": "a measured one from the Crystallography Open Database"}, "values": {"gap_slope_with_pressure_meV_per_GPa": 10.6, "gap_slope_with_log_volume_eV": -2.13, "least_direct_gap_slope_with_log_volume_eV": -2.02, "hydrostatic_bulk_modulus_GPa": 201}, "ground_state": {"method": "r²SCAN", "program": "dft", "energy_above_hull_meV_per_atom": 0, "band_gap_eV": 1.38, "magnetic_order": "none"}, "notes_on_the_results": {"notes": ["With 2% less and more volume (steps of 0.02 in ln V), and the shape and atoms relaxed, the pressure changes by +4.22 and −3.83 GPa, which is a bulk modulus of 201 GPa.", "The r²SCAN gap changes by +43 meV when squeezed and by −42 meV when stretched, so dE/d ln V is −2.13 eV and dE/dP is 10.6 meV per GPa.", "The least direct gap changes by +41 meV when squeezed and by −40 meV when stretched, so its dE/d ln V is −2.02 eV and its dE/dP is 10.0 meV per GPa."]}, "run_times": {"this_property": ["r²SCAN relaxation in a fixed cell, 3 runs (14 atoms, 6×6×6 k-mesh): from 5 s (1 step) to 18 s (3 steps) on 4 vCPUs (AMD EPYC), summing to 33 s.", "r²SCAN single point with band energies, 3 runs (14 atoms, 4×4×4 k-mesh, bands at 24 k-points): 4 to 6 s each on 4 vCPUs (AMD EPYC), summing to 14 s.", "Together these used 3.1 vCPU-minutes."]}}